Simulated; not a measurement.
{"formula": "Li3PaS4", "space_group": "P2/c", "property": "electric field gradients and quadrupole couplings", "method": {"name": "r²SCAN", "program": "dft", "known_error": "In our tests on 74 crystals, 83 quadrupole couplings of various elements lay typically 10% from the measured ones, and within 25% four times in five, though small ones can be far off."}, "notes": ["The gradients are for atoms at rest. Vzz is the tensor's principal value of largest size. A coupling is the size of eQVzz/h, for the isotope's tabulated quadrupole moment Q (Stone, IAEA, INDC(NDS)-0833, 2021). A site's number counts its element's sites in the structure's order. The gradients are calculated with harder PAW data than usual, which can change the gradients at elements other than Pa by about a tenth.", "Spin–orbit coupling is left out, which can move the gradients at and beside Pa. In our tests it moved some heavy elements' by next to nothing, and Bi's in Bi₂Se₃ by over half.", "The remaining notes are on the crystal's structure and ground state.", "Few compounds of Pa have been made, so a missing competing phase is likelier than usual.", "The gap in r²SCAN is typically 20 to 30% too narrow, by our tests.", "With spin–orbit coupling a gap in r²SCAN is usually too narrow, so it needn't be nearer the real one than the gap without."], "caution": "Some of these results are doubtful; see the notes after them.", "values": {"sites": {"Li1": {"Vzz_1e21_V_per_m2": -0.05, "asymmetry": 0.42, "isotope": "7Li", "quadrupole_coupling_size_MHz": 0.049, "highest_NQR_line_MHz": 0.025}, "Li2": {"Vzz_1e21_V_per_m2": 0.063, "asymmetry": 0.35, "isotope": "7Li", "quadrupole_coupling_size_MHz": 0.061, "highest_NQR_line_MHz": 0.031}, "Li3": {"Vzz_1e21_V_per_m2": 0.016, "asymmetry": 0.44, "isotope": "7Li", "quadrupole_coupling_size_MHz": 0.016, "highest_NQR_line_MHz": 0.008}, "Pa": {"Vzz_1e21_V_per_m2": 6.16, "asymmetry": 0.81, "Vzz_axis": "at 69° to its shortest bond (to S)"}, "S1": {"Vzz_1e21_V_per_m2": -2.69, "asymmetry": 0.39, "isotope": "33S", "quadrupole_coupling_size_MHz": 4.51, "highest_NQR_line_MHz": 2.31}, "S2": {"Vzz_1e21_V_per_m2": -0.72, "asymmetry": 0.88, "isotope": "33S", "quadrupole_coupling_size_MHz": 1.2, "highest_NQR_line_MHz": 0.676}}}, "structure": {"cell": {"a": 6.499, "b": 7.621, "c": 6.678, "beta": 110.1}, "sites": [["Li", "2e", 0, 0.0993, 0.25], ["Li", "2e", 0, 0.645, 0.25], ["Li", "2f", 0.5, 0.8833, 0.25], ["Pa", "2f", 0.5, 0.3531, 0.25], ["S", "4g", 0.2465, 0.1246, 0.0083], ["S", "4g", 0.2599, 0.387, 0.5002]], "relaxed_in": "r²SCAN", "starting_structure": "a calculated one from the Alexandria database"}, "ground_state": {"method": "r²SCAN", "program": "dft", "energy_above_hull_meV_per_atom": 0, "magnetic_order": "none"}, "notes_on_the_results": {"notes": ["Where the asymmetry is near 1, Vzz's sign and axis say little."]}, "run_times": {"this_property": ["r²SCAN single point with electric field gradients (16 atoms, 120 k-points, 800 eV cutoff): 35 s on 16 vCPUs (Intel Xeon)."]}}